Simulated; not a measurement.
{"fragment": "CH3NC(CH3)N", "formula": "C3H6N2", "face": "ScSi(010)", "about": "Part of a network of reactions for the thermal atomic layer deposition of ScSi on itself. The slab was cut from the crystal at rev-vdW-DF2's lattice (a = 3.975, b = 9.870, c = 3.658 Å), and is 7.6 Å thick, with its lowest 50% of atoms held and Sc and Si outermost. In rev-vdW-DF2 it had the lowest surface energy of 26 endings of 9 low-index faces that aren't polar, each in its smallest cell, at chemical potentials midway between those of the film's equilibria with its two neighbouring solids. In rev-vdW-DF2's tests of this slab with Cl, CO and an adatom, a finer k-mesh than the energies' moved an energy of adsorption by up to 0.01 eV (0.6%), a wider cell (where the site was the same) by 0.007 eV (0.3%), and more held layers by 0.02 eV (1.1%), where the percentages are of those energies' mean size. Its low work function can bring the program's warning of density in the vacuum, but 7.5 Å more vacuum moved the energies of HN(CH₃)₂, CH₃ and Br by at most 0.001 eV (0.1% of their binding).", "method": "Plane-wave PAW DFT. rev-vdW-DF2 made the structures and vibrations, from starts that learned potentials proposed, and r²SCAN+rVV10, optB88-vdW and RPBE are single points on those structures. optB88-vdW is close kin to rev-vdW-DF2, so their agreement shows little, and RPBE has no dispersion, so it binds large fragments too weakly. A star marks what is adsorbed. Each fragment is alone in its cell on a clean face, where a film that grows is crowded and rough. Energies are electronic, with no zero-point energy unless they say so. The slab is Sc32Si32, with its lowest 32 atoms held, in a cell of 1.16 nm² by 25 Å, with a dipole correction. Its k-mesh is 2×2 shifted for structures and 3×3 for energies, which are extrapolated from a Gaussian smearing of 0.2 eV. Each energy had a search for lower electronic states. rev-vdW-DF2's also tested for a magnet, and the other methods have spin only where it found one. Free molecules and solids were relaxed in rev-vdW-DF2 too, in cells and meshes of their own, and each method has one cutoff for them and the slab. Atoms count as bonded within 1.22 times the sum of their covalent radii plus 0.1 Å, and hollows of different stacking aren't told apart. Wavenumbers are with the slab held still, so by the reduced mass the stretch of a bond to one of its atoms is too low, by up to about half where that atom is much the lighter.", "search": "The learned potential PET-MAD relaxed 112 starts, which were made by docking it at random sites. It then tried 96 changes to the lowest. Another learned potential relaxed 144 more starts. DFT relaxed 5 of the proposed structures.", "known_errors": ["Against 9 binding energies of H, O and small molecules on Ru, Rh and Ir, derived from measurements, the mean absolute error was 0.33 eV (29% of the mean size) in rev-vdW-DF2, 0.49 (43%) in r²SCAN+rVV10, 0.33 (29%) in optB88-vdW and 0.29 (25%) in RPBE. In rev-vdW-DF2, all of them were too strong. RPBE's error is mostly that of NH₃ and two alkanes, which it binds too weakly or not at all. In rev-vdW-DF2, 7 differences between them of over 0.2 eV (0.61 on average) were 25% off, and 100% had the right sign. So rev-vdW-DF2 missed our pass mark (0.2 eV and 25%, with differences under 50% off and 85% right in sign). Trends between faces are barely tested. No measured case had a halogen, a precursor or a large ligand, or was on Mo or a compound.", "A random 75 early fragments were searched again, about three times as hard and from another seed. In rev-vdW-DF2 that found a state over 0.1 eV lower (3% of a mean formation energy) in 6 of them, by at most 0.8 eV. The larger ones among them had had about 50 to 65 starts on PET-MAD, where later ones have 112."], "formation_energy_eV": {"reaction": "3 CH4(g) + 2 NH3(g) → CH3NC(CH3)N* + 6 H2(g)", "rev-vdW-DF2": 1.65, "r²SCAN+rVV10": 2.11, "optB88-vdW": 1.4, "RPBE": 2.93, "range": "1.53 eV, 76% of their mean size (0.71 eV without RPBE)", "signs": "agree"}, "in_rev-vdW-DF2": {"bonded": "N to 1 Sc; C to 1 Sc; N to 2 Sc", "bonds_to_the_slab_Å": {"N5–Sc(s)": [2.12], "C6–Sc(s)": [2.72], "N11–Sc(s)": [1.97, 2.56]}, "own_bonds_Å": {"C1–N5": 1.45, "N5–C6": 1.36, "C6–C7": 1.51, "C6–N11": 1.31}, "bader_charge_e": -1.25, "bader_charges_e": {"C1": 0.37, "N5": -1.21, "C6": 1.04, "C7": 0.01, "N11": -1.41}, "work_function_eV": {"clean": 2.93, "with_it": 3.1}, "d_band_centre_of_the_bonded_atoms_when_clean_eV": 1.38, "largest_move_of_a_slab_atom_Å": 0.35, "wavenumbers_cm-1": "30 48 96 99 139 152 181 246 250 332 521 559 607 841 980 996 1074 1094 1133 1318 1342 1401 1406 1417 1435 1438 1492 2874 2912 2930 2947 2983 3052", "poses_and_their_eV_above_it_on_the_structures_mesh": [["N to 1 Sc; C to 1 Sc; N to 2 Sc", 0.0], ["N to 2 Sc; C to 1 Sc; N to 2 Sc and 1 Si", 0.06], ["N to 1 Sc (×2)", 0.1], ["N to 2 Sc; N to 2 Sc and 1 Si", 0.19]], "structure_Å": "C1 0.00 0.00 3.42; H2 0.60 0.78 2.92; H3 -0.71 0.52 4.09; H4 0.69 -0.59 4.05; N5 -0.66 -0.80 2.41; C6 -1.53 -1.79 2.75; C7 -1.82 -2.09 4.20; H8 -2.26 -1.21 4.70; H9 -0.90 -2.34 4.75; H10 -2.53 -2.92 4.27; N11 -2.10 -2.47 1.79; Sc(s) -0.70 -0.96 0.29; Sc(s) -2.92 -3.37 0.23"}, "run_times": ["a search for a fragment's poses with the learned potential PET-MAD (75 atoms): 690 s on 16 vCPUs (AMD EPYC).", "relaxations with a learned potential, and not DFT (75 atoms): 28 s on one shared H100.", "rev-vdW-DF2 relaxation of a slab, 6 runs (64 to 75 atoms): 59 to 302 s each on 16 vCPUs (AMD EPYC, Intel Xeon).", "rev-vdW-DF2 single point on a slab, with a search for lower electronic states, 4 runs (64 to 75 atoms): 26 to 677 s each on 16 vCPUs (AMD EPYC, Intel Xeon).", "r²SCAN+rVV10 single point on a slab, with a search for lower electronic states, 2 runs (64 to 75 atoms): 99 to 148 s each on 16 vCPUs (AMD EPYC).", "optB88-vdW single point on a slab, with a search for lower electronic states, 2 runs (64 to 75 atoms): 34 to 49 s each on 16 vCPUs (AMD EPYC).", "RPBE single point on a slab, with a search for lower electronic states, 2 runs (64 to 75 atoms): 48 to 65 s each on 16 vCPUs (Intel Xeon).", "rev-vdW-DF2 force constants of an adsorbate by finite differences in the DFT code, 2 runs (75 atoms): 590 to 643 s each on 16 vCPUs (AMD EPYC)."]}